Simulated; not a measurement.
{"material": "amorphous Si₀.₇Y₀.₃O₁.₈₅ on InGaAs₂", "family": "amorphous insulators on silicon, germanium and other cubic channels", "design": {"channel": "InGaAs2", "host": "Si", "guest": "Y", "share": 0.3, "nitrogen": 0}, "what": "one periodic stack of amorphous Si₀.₇Y₀.₃O₁.₈₅ and InGaAs₂(001), with two interfaces", "formula": "Ga24In24Y16As40O110Si37", "method": "A stack is periodic, with two abrupt interfaces on InGaAs₂(001), and has no native oxide, interlayer, hydrogen or fixed charge. Both of the channel's faces end in Ga and In. The insulator has just enough extra anions to take the electrons of the faces' cut bonds. The channel is an unstrained, ordered cell of eight atoms, and not a random alloy. The insulator was melted and quenched between the faces by the learned potential PET-MAD, with every mass set to 25 u, under restraints that keep the channel whole, its back bonds free of anions, the anions apart and the film unpolarised. Then r²SCAN relaxed it for up to about eight steps at one k-point, with the channel's inner planes held, and lined up the two sides by the potentials at their atoms. The insulator's edges are medians over 6 cells of the glass alone, which PET-MAD quenched and r²SCAN relaxed. They are from PBE0 with 1/ε∞ of exact exchange, in one snapshot of PET-MAD's zero-point and 300 K vibrations. The channel's edges are HSE06's at r²SCAN's lattice, with the valence edge raised as spin–orbit coupling raises r²SCAN's. The code is our DFT code, but for the channel's lattice and spin–orbit shift and the glass's ε∞, which are VASP's.", "check_against_measurements": {"summary": "This method failed its check, against internal photoemission from one group on 12 channels and photoemission from seven groups on silicon. Between channels, a change in the insulator's conduction edge over the channel's valence edge was 0.68 eV off (root mean square), where 0.5 was allowed and predicting no change gives 0.70. A change of insulator was 0.69 eV off for electrons, against 0.64, and 0.87 for holes, against 0.92. Without silica, both were about twice as far off as predicting no change. Against internal photoemission, the conduction edges of insulators other than silica lay 0.5 eV too low on silicon, on average, and 0.5 eV too high on germanium. Barriers for holes were 0.7 eV too high on average, and Al₂O₃'s and HfO₂'s on silicon 0.9 to 2.3 eV too high. Nine of the alloy channels weren't compared, SiGe among them. The channel's gap, which the barrier for electrons subtracts, is unchecked, as are the density, the permittivity and the bonds.", "properties": {}}, "caveats": ["The potential feels no long-range field, and it sets where the ions near the interface end up, and so the interface's dipole. Melting eight pairs again in r²SCAN moved their mean barriers by up to 0.7 eV, and the standard errors leave that out.", "A stack has a gap if r²SCAN gives it over 0.3 eV at its one k-point. The others are averaged in, and the mean is unsound if they are the majority.", "By our own rule, a cell is partly crystallised if its cations' strongest Bragg peak is over half a perfect crystal's. Glassy ones have 0.15 to 0.4 of it, and some lie between.", "The hybrid's gaps of these glasses can miss those of real films by about 2 eV either way. Silica's is 9.9 eV against a measured 8.9 (Afanas'ev and Stesmans, 2000)."], "this_stack": {"electron_barrier_ev": 3.882, "hole_barrier_ev": 3.41, "r2scan_gap_at_one_k_point_ev": 1.418}, "mean_of_all_stacks": {"electron_barrier_ev": 3.739, "hole_barrier_ev": 3.553, "percent_with_a_gap": 100.0}, "partly_crystallised": false, "strongest_bragg_peak_of_the_cations": 0.144, "mean_atom_of_the_channel_faces": {"bonds_to_insulator_anions": 2.188, "bonds_to_insulator_cations": 0.188, "bonds_along_the_face": 0.0, "share_with_under_four_bonds": 0.062}, "largest_force_left_ev_angstrom": 0.128, "quench_ps": 13.8, "structure_from_learned_potential": {"lattice_angstrom": [[11.782, 0.0, 0.0], [0.0, 11.782, 0.0], [0.0, 0.0, 32.934]], "sites_fractional": [["Ga", 0.0409, 0.0146, 0.4404], ["In", 0.253, 0.2596, 0.4483], ["Ga", 0.025, 0.5551, 0.4547], ["In", 0.2473, 0.7554, 0.439], ["Ga", 0.4818, 0.9912, 0.435], ["In", 0.7146, 0.1873, 0.4608], ["Ga", 0.4966, 0.4969, 0.4439], ["In", 0.7152, 0.7226, 0.4548], ["As", 0.107, 0.3881, 0.4099], ["As", 0.3829, 0.1406, 0.3975], ["As", 0.1168, 0.8738, 0.3937], ["As", 0.3878, 0.6256, 0.4001], ["As", 0.6236, 0.3582, 0.409], ["As", 0.8875, 0.1285, 0.4071], ["As", 0.6103, 0.8594, 0.4011], ["As", 0.879, 0.6332, 0.4082], ["Ga", 0.997, 0.2542, 0.3604], ["In", 0.2541, 0.0057, 0.355], ["Ga", 0.9925, 0.7479, 0.3565], ["In", 0.2459, 0.4959, 0.3592], ["Ga", 0.5087, 0.2565, 0.3566], ["In", 0.7539, 0.9991, 0.36], ["Ga", 0.4989, 0.7477, 0.3549], ["In", 0.7516, 0.495, 0.3614], ["As", 0.1151, 0.125, 0.313], ["As", 0.385, 0.375, 0.313], ["As", 0.1151, 0.625, 0.313], ["As", 0.385, 0.875, 0.313], ["As", 0.6151, 0.125, 0.313], ["As", 0.885, 0.375, 0.313], ["As", 0.6151, 0.625, 0.313], ["As", 0.885, 0.875, 0.313], ["Ga", 0.0, 0.0, 0.2683], ["In", 0.25, 0.25, 0.2683], ["Ga", 0.0, 0.5, 0.2683], ["In", 0.25, 0.75, 0.2683], ["Ga", 0.5, 0.0, 0.2683], ["In", 0.75, 0.25, 0.2683], ["Ga", 0.5, 0.5, 0.2683], ["In", 0.75, 0.75, 0.2683], ["As", 0.1151, 0.375, 0.2236], ["As", 0.385, 0.125, 0.2236], ["As", 0.1151, 0.875, 0.2236], ["As", 0.385, 0.625, 0.2236], ["As", 0.6151, 0.375, 0.2236], ["As", 0.885, 0.125, 0.2236], ["As", 0.6151, 0.875, 0.2236], ["As", 0.885, 0.625, 0.2236], ["Ga", 0.0, 0.25, 0.1789], ["In", 0.25, 0.0, 0.1789], ["Ga", 0.0, 0.75, 0.1789], ["In", 0.25, 0.5, 0.1789], ["Ga", 0.5, 0.25, 0.1789], ["In", 0.75, 0.0, 0.1789], ["Ga", 0.5, 0.75, 0.1789], ["In", 0.75, 0.5, 0.1789], ["As", 0.1151, 0.125, 0.1342], ["As", 0.385, 0.375, 0.1342], ["As", 0.1151, 0.625, 0.1342], ["As", 0.385, 0.875, 0.1342], ["As", 0.6151, 0.125, 0.1342], ["As", 0.885, 0.375, 0.1342], ["As", 0.6151, 0.625, 0.1342], ["As", 0.885, 0.875, 0.1342], ["Ga", 0.0031, 0.9957, 0.0887], ["In", 0.2451, 0.2507, 0.0869], ["Ga", 0.0008, 0.5013, 0.0876], ["In", 0.2497, 0.7484, 0.0891], ["Ga", 0.4917, 0.0116, 0.0912], ["In", 0.7458, 0.2542, 0.0898], ["Ga", 0.4964, 0.5043, 0.0904], ["In", 0.7559, 0.7446, 0.0893], ["As", 0.1066, 0.3737, 0.0406], ["As", 0.3837, 0.13, 0.0405], ["As", 0.1252, 0.8753, 0.0413], ["As", 0.3799, 0.6206, 0.0444], ["As", 0.6187, 0.3915, 0.0466], ["As", 0.888, 0.1286, 0.0464], ["As", 0.6066, 0.8756, 0.054], ["As", 0.8927, 0.6298, 0.0404], ["Ga", 0.9653, 0.269, 0.9966], ["In", 0.2891, 0.9666, 0.9953], ["Ga", 0.0382, 0.7315, 0.9956], ["In", 0.2516, 0.492, 0.9962], ["Ga", 0.4817, 0.2935, 0.0036], ["In", 0.7298, 0.0123, 0.015], ["Ga", 0.4933, 0.7632, 0.0066], ["In", 0.7679, 0.4934, 0.9972], ["O", 0.1368, 0.3723, 0.8795], ["Y", 0.1303, 0.6497, 0.541], ["Y", 0.1644, 0.8983, 0.8824], ["Si", 0.5458, 0.8838, 0.7996], ["Y", 0.8083, 0.3364, 0.6137], ["O", 0.2433, 0.5153, 0.8293], ["O", 0.4894, 0.7569, 0.5921], ["O", 0.4495, 0.9392, 0.8279], ["O", 0.4322, 0.8884, 0.6976], ["Si", 0.4808, 0.1215, 0.6131], ["O", 0.9489, 0.6133, 0.7239], ["O", 0.7976, 0.9901, 0.8736], ["Y", 0.2635, 0.1987, 0.5786], ["Si", 0.2782, 0.0126, 0.4879], ["O", 0.5666, 0.5544, 0.5624], ["O", 0.4101, 0.6514, 0.8477], ["Y", 0.7173, 0.6951, 0.7705], ["O", 0.3275, 0.4469, 0.6979], ["O", 0.9784, 0.5311, 0.5076], ["Si", 0.6213, 0.6506, 0.9355], ["O", 0.3551, 0.5904, 0.6223], ["O", 0.1117, 0.5942, 0.9706], ["Si", 0.3601, 0.7157, 0.6004], ["O", 0.3791, 0.1569, 0.8131], ["Si", 0.882, 0.5601, 0.5427], ["Si", 0.8208, 0.1827, 0.7892], ["O", 0.0373, 0.1811, 0.9596], ["Si", 0.8442, 0.4272, 0.7999], ["O", 0.7348, 0.8421, 0.4972], ["O", 0.1494, 0.5051, 0.7351], ["O", 0.2313, 0.9688, 0.8154], ["O", 0.7918, 0.0899, 0.7534], ["O", 0.2314, 0.9693, 0.676], ["O", 0.1362, 0.1422, 0.6365], ["O", 0.6116, 0.1, 0.6259], ["O", 0.6116, 0.4586, 0.6598], ["Si", 0.4092, 0.7761, 0.7268], ["O", 0.3936, 0.843, 0.9779], ["Si", 0.6939, 0.5684, 0.6695], ["Y", 0.4872, 0.418, 0.9145], ["O", 0.4006, 0.0157, 0.6296], ["Si", 0.1015, 0.2843, 0.6442], ["O", 0.2572, 0.2817, 0.5136], ["O", 0.3949, 0.0824, 0.4958], ["Si", 0.3611, 0.1465, 0.911], ["Y", 0.9134, 0.8367, 0.6018], ["O", 0.6594, 0.6674, 0.6374], ["O", 0.0254, 0.8617, 0.7609], ["O", 0.8356, 0.1374, 0.5011], ["O", 0.5956, 0.9948, 0.776], ["Y", 0.5439, 0.2712, 0.8345], ["Si", 0.1293, 0.1113, 0.9346], ["Si", 0.5841, 0.1331, 0.9387], ["O", 0.3137, 0.7983, 0.6386], ["O", 0.7055, 0.804, 0.5769], ["O", 0.7538, 0.8735, 0.7365], ["Si", 0.3459, 0.0295, 0.8305], ["O", 0.9471, 0.17, 0.8052], ["Y", 0.7977, 0.3983, 0.9061], ["O", 0.3221, 0.0459, 0.8791], ["O", 0.8824, 0.3942, 0.8458], ["O", 0.3333, 0.9031, 0.464], ["O", 0.9111, 0.5409, 0.9288], ["Si", 0.5235, 0.0812, 0.5192], ["O", 0.4226, 0.5467, 0.7775], ["Y", 0.498, 0.4788, 0.7272], ["O", 0.8194, 0.9706, 0.5557], ["O", 0.573, 0.2615, 0.9573], ["O", 0.2717, 0.7821, 0.7333], ["Si", 0.5754, 0.3261, 0.541], ["O", 0.6465, 0.8124, 0.8206], ["Y", 0.4793, 0.4451, 0.6111], ["Si", 0.2205, 0.3869, 0.7219], ["Si", 0.6712, 0.998, 0.6534], ["O", 0.6397, 0.4101, 0.5093], ["O", 0.6255, 0.1341, 0.8909], ["O", 0.6361, 0.367, 0.8788], ["O", 0.5868, 0.0552, 0.4703], ["O", 0.0294, 0.8272, 0.8445], ["O", 0.8041, 0.9709, 0.6491], ["O", 0.5826, 0.6002, 0.478], ["O", 0.211, 0.0013, 0.5313], ["O", 0.8302, 0.1874, 0.5804], ["O", 0.4373, 0.3645, 0.5463], ["Si", 0.3518, 0.9193, 0.6596], ["O", 0.8486, 0.3485, 0.9734], ["Si", 0.3672, 0.6616, 0.8946], ["O", 0.4312, 0.6567, 0.704], ["O", 0.097, 0.594, 0.8874], ["O", 0.5893, 0.2078, 0.5163], ["O", 0.7246, 0.1602, 0.8257], ["O", 0.9673, 0.4501, 0.7772], ["O", 0.9417, 0.662, 0.5682], ["Si", 0.0255, 0.613, 0.9291], ["O", 0.2884, 0.7693, 0.8998], ["O", 0.0027, 0.7497, 0.9397], ["O", 0.7641, 0.6023, 0.5181], ["Si", 0.0009, 0.7773, 0.7996], ["O", 0.8651, 0.7514, 0.804], ["O", 0.2544, 0.5047, 0.5333], ["O", 0.5935, 0.9749, 0.5404], ["O", 0.0643, 0.6558, 0.789], ["O", 0.0712, 0.6008, 0.6574], ["O", 0.6023, 0.8832, 0.6414], ["O", 0.318, 0.0997, 0.7426], ["O", 0.6402, 0.0374, 0.6992], ["O", 0.6726, 0.0527, 0.9606], ["O", 0.1479, 0.3147, 0.6897], ["O", 0.1671, 0.982, 0.948], ["O", 0.6982, 0.7128, 0.9029], ["Si", 0.8705, 0.1029, 0.5465], ["O", 0.055, 0.0408, 0.7079], ["O", 0.1356, 0.6584, 0.4728], ["Y", 0.8013, 0.8149, 0.8642], ["Si", 0.3605, 0.2118, 0.7652], ["Y", 0.25, 0.6222, 0.6814], ["Si", 0.6114, 0.7741, 0.6126], ["Si", 0.1889, 0.4957, 0.8745], ["O", 0.3818, 0.4156, 0.4705], ["O", 0.2504, 0.1819, 0.9369], ["Si", 0.6362, 0.5465, 0.5214], ["O", 0.2585, 0.3097, 0.76], ["O", 0.4542, 0.115, 0.564], ["O", 0.8446, 0.2092, 0.8925], ["O", 0.0302, 0.9343, 0.4868], ["O", 0.4538, 0.0831, 0.9403], ["Y", 0.9166, 0.9071, 0.7027], ["O", 0.2795, 0.7306, 0.5626], ["O", 0.1816, 0.3324, 0.608], ["O", 0.4847, 0.6319, 0.9213], ["O", 0.388, 0.3923, 0.9748], ["O", 0.6624, 0.5159, 0.9433], ["Si", 0.7568, 0.1184, 0.8732], ["O", 0.0089, 0.0741, 0.55], ["O", 0.4142, 0.2396, 0.6224], ["O", 0.3013, 0.5348, 0.905], ["O", 0.8306, 0.5384, 0.6613], ["O", 0.7903, 0.3138, 0.7764], ["Si", 0.1088, 0.0273, 0.6629], ["O", 0.6193, 0.3297, 0.5865], ["O", 0.1891, 0.0843, 0.4584], ["Si", 0.0729, 0.961, 0.5323], ["O", 0.8467, 0.4532, 0.5688], ["Si", 0.0335, 0.5552, 0.7577], ["O", 0.0886, 0.0904, 0.8881], ["Si", 0.6934, 0.9969, 0.742], ["Si", 0.708, 0.8989, 0.5393], ["Y", 0.1931, 0.9585, 0.7484], ["O", 0.4961, 0.7938, 0.7654], ["Si", 0.3266, 0.4037, 0.5164], ["O", 0.7561, 0.5297, 0.7953], ["Si", 0.9444, 0.621, 0.6738], ["O", 0.4213, 0.2507, 0.8892], ["O", 0.9697, 0.3063, 0.6418], ["Y", 0.0108, 0.2451, 0.8596], ["O", 0.6181, 0.7073, 0.9799], ["O", 0.0302, 0.9353, 0.641], ["Si", 0.3815, 0.5333, 0.8231], ["O", 0.6637, 0.5968, 0.7161], ["O", 0.9022, 0.7498, 0.6634], ["O", 0.4771, 0.2871, 0.7617], ["O", 0.4477, 0.4298, 0.8448], ["O", 0.0591, 0.8481, 0.5585]]}, "structure_after_r2scan": {"lattice_angstrom": [[11.782, 0.0, 0.0], [0.0, 11.782, 0.0], [0.0, 0.0, 32.934]], "sites_fractional": [["Ga", 0.0397, 0.014, 0.4397], ["In", 0.2546, 0.2593, 0.4479], ["Ga", 0.0263, 0.5565, 0.4544], ["In", 0.2496, 0.7555, 0.4387], ["Ga", 0.4796, 0.9863, 0.4346], ["In", 0.7126, 0.1857, 0.4604], ["Ga", 0.4972, 0.4974, 0.4434], ["In", 0.7151, 0.7228, 0.4548], ["As", 0.1056, 0.3867, 0.4102], ["As", 0.385, 0.1406, 0.3978], ["As", 0.1176, 0.8738, 0.3934], ["As", 0.3885, 0.6259, 0.3997], ["As", 0.6232, 0.358, 0.409], ["As", 0.8864, 0.1297, 0.4073], ["As", 0.6104, 0.8583, 0.4009], ["As", 0.8795, 0.6355, 0.4081], ["Ga", 0.9972, 0.2536, 0.3601], ["In", 0.2552, 0.007, 0.3551], ["Ga", 0.9927, 0.7476, 0.3564], ["In", 0.2447, 0.4949, 0.3596], ["Ga", 0.5091, 0.2575, 0.3565], ["In", 0.7533, 0.9989, 0.3603], ["Ga", 0.4986, 0.7478, 0.3544], ["In", 0.7514, 0.4953, 0.3619], ["As", 0.1151, 0.125, 0.313], ["As", 0.385, 0.375, 0.313], ["As", 0.1151, 0.625, 0.313], ["As", 0.385, 0.875, 0.313], ["As", 0.6151, 0.125, 0.313], ["As", 0.885, 0.375, 0.313], ["As", 0.6151, 0.625, 0.313], ["As", 0.885, 0.875, 0.313], ["Ga", 0.0, 0.0, 0.2683], ["In", 0.25, 0.25, 0.2683], ["Ga", 0.0, 0.5, 0.2683], ["In", 0.25, 0.75, 0.2683], ["Ga", 0.5, 0.0, 0.2683], ["In", 0.75, 0.25, 0.2683], ["Ga", 0.5, 0.5, 0.2683], ["In", 0.75, 0.75, 0.2683], ["As", 0.1151, 0.375, 0.2236], ["As", 0.385, 0.125, 0.2236], ["As", 0.1151, 0.875, 0.2236], ["As", 0.385, 0.625, 0.2236], ["As", 0.6151, 0.375, 0.2236], ["As", 0.885, 0.125, 0.2236], ["As", 0.6151, 0.875, 0.2236], ["As", 0.885, 0.625, 0.2236], ["Ga", 0.0, 0.25, 0.1789], ["In", 0.25, 0.0, 0.1789], ["Ga", 0.0, 0.75, 0.1789], ["In", 0.25, 0.5, 0.1789], ["Ga", 0.5, 0.25, 0.1789], ["In", 0.75, 0.0, 0.1789], ["Ga", 0.5, 0.75, 0.1789], ["In", 0.75, 0.5, 0.1789], ["As", 0.1151, 0.125, 0.1342], ["As", 0.385, 0.375, 0.1342], ["As", 0.1151, 0.625, 0.1342], ["As", 0.385, 0.875, 0.1342], ["As", 0.6151, 0.125, 0.1342], ["As", 0.885, 0.375, 0.1342], ["As", 0.6151, 0.625, 0.1342], ["As", 0.885, 0.875, 0.1342], ["Ga", 0.0024, 0.997, 0.0893], ["In", 0.2461, 0.2496, 0.0864], ["Ga", 0.0014, 0.4998, 0.0879], ["In", 0.2494, 0.749, 0.0888], ["Ga", 0.4911, 0.0126, 0.0906], ["In", 0.7435, 0.2565, 0.0888], ["Ga", 0.499, 0.5023, 0.0895], ["In", 0.7528, 0.747, 0.09], ["As", 0.1042, 0.371, 0.0406], ["As", 0.3871, 0.1331, 0.0393], ["As", 0.1243, 0.8805, 0.042], ["As", 0.3808, 0.6206, 0.0445], ["As", 0.6262, 0.3995, 0.0442], ["As", 0.8867, 0.127, 0.0467], ["As", 0.6045, 0.8749, 0.0534], ["As", 0.8924, 0.6321, 0.0431], ["Ga", 0.9607, 0.2652, 0.9965], ["In", 0.2869, 0.9702, 0.9949], ["Ga", 0.034, 0.7351, 0.9995], ["In", 0.2496, 0.4927, 0.9976], ["Ga", 0.4857, 0.3008, 0.0031], ["In", 0.7304, 0.0096, 0.0143], ["Ga", 0.4901, 0.7647, 0.0059], ["In", 0.7833, 0.5033, 0.9922], ["O", 0.13, 0.3748, 0.8834], ["Y", 0.1294, 0.6512, 0.5404], ["Y", 0.1664, 0.9057, 0.8798], ["Si", 0.5445, 0.888, 0.7977], ["Y", 0.809, 0.3363, 0.612], ["O", 0.2284, 0.5172, 0.8312], ["O", 0.4894, 0.7597, 0.5908], ["O", 0.4531, 0.9462, 0.8276], ["O", 0.4304, 0.8929, 0.6965], ["Si", 0.4825, 0.1277, 0.6128], ["O", 0.9445, 0.6138, 0.7241], ["O", 0.7913, 0.9925, 0.8712], ["Y", 0.2659, 0.2011, 0.5765], ["Si", 0.2782, 0.0145, 0.4871], ["O", 0.5646, 0.5562, 0.562], ["O", 0.3964, 0.6539, 0.8458], ["Y", 0.7237, 0.7, 0.7681], ["O", 0.3248, 0.4517, 0.6961], ["O", 0.9767, 0.5349, 0.5071], ["Si", 0.6167, 0.6535, 0.9335], ["O", 0.3531, 0.5952, 0.6212], ["O", 0.1063, 0.596, 0.9744], ["Si", 0.3598, 0.7196, 0.5988], ["O", 0.3771, 0.1621, 0.8114], ["Si", 0.8796, 0.5624, 0.5419], ["Si", 0.8167, 0.1917, 0.789], ["O", 0.0357, 0.1799, 0.9594], ["Si", 0.8434, 0.4352, 0.8012], ["O", 0.731, 0.8452, 0.4965], ["O", 0.1457, 0.5056, 0.7341], ["O", 0.2342, 0.9731, 0.813], ["O", 0.7877, 0.1016, 0.7526], ["O", 0.2315, 0.9743, 0.6738], ["O", 0.1352, 0.1456, 0.6342], ["O", 0.6134, 0.1052, 0.6253], ["O", 0.6061, 0.4647, 0.6593], ["Si", 0.4057, 0.7808, 0.7253], ["O", 0.3853, 0.841, 0.9785], ["Si", 0.6909, 0.5718, 0.6689], ["Y", 0.481, 0.4225, 0.9135], ["O", 0.4028, 0.0211, 0.6288], ["Si", 0.103, 0.2875, 0.642], ["O", 0.2543, 0.2858, 0.5131], ["O", 0.3903, 0.0885, 0.4973], ["Si", 0.3592, 0.1498, 0.9101], ["Y", 0.9126, 0.8363, 0.6007], ["O", 0.659, 0.673, 0.6375], ["O", 0.0269, 0.8674, 0.7588], ["O", 0.8345, 0.1366, 0.5006], ["O", 0.5948, 0.9983, 0.7741], ["Y", 0.5369, 0.2784, 0.8329], ["Si", 0.1281, 0.1127, 0.9338], ["Si", 0.5811, 0.1371, 0.9382], ["O", 0.3144, 0.8036, 0.6367], ["O", 0.7052, 0.8063, 0.5763], ["O", 0.758, 0.8824, 0.736], ["Si", 0.3474, 0.0344, 0.8289], ["O", 0.9419, 0.1774, 0.8059], ["Y", 0.7875, 0.3947, 0.9061], ["O", 0.3213, 0.0509, 0.8774], ["O", 0.8777, 0.4003, 0.8475], ["O", 0.3384, 0.9074, 0.4628], ["O", 0.9011, 0.5391, 0.9371], ["Si", 0.522, 0.0837, 0.5186], ["O", 0.4009, 0.5448, 0.7758], ["Y", 0.4919, 0.4853, 0.7267], ["O", 0.8195, 0.9709, 0.5552], ["O", 0.5708, 0.2668, 0.9557], ["O", 0.268, 0.7862, 0.7307], ["Si", 0.5745, 0.3283, 0.5401], ["O", 0.6459, 0.8147, 0.8176], ["Y", 0.4764, 0.4467, 0.6104], ["Si", 0.2188, 0.39, 0.72], ["Si", 0.6712, 0.0015, 0.6521], ["O", 0.6387, 0.4128, 0.5086], ["O", 0.6215, 0.1365, 0.8903], ["O", 0.6291, 0.3709, 0.8775], ["O", 0.5807, 0.0543, 0.4705], ["O", 0.0348, 0.833, 0.8423], ["O", 0.8037, 0.9727, 0.6481], ["O", 0.5798, 0.6025, 0.4777], ["O", 0.2104, 0.9966, 0.53], ["O", 0.8331, 0.1864, 0.5798], ["O", 0.4362, 0.3656, 0.5452], ["Si", 0.3521, 0.9241, 0.6579], ["O", 0.843, 0.3427, 0.9737], ["Si", 0.3607, 0.6659, 0.8933], ["O", 0.4299, 0.6613, 0.7032], ["O", 0.0813, 0.5925, 0.8915], ["O", 0.5889, 0.2099, 0.5153], ["O", 0.7192, 0.1672, 0.8249], ["O", 0.9681, 0.4573, 0.7798], ["O", 0.939, 0.6624, 0.5684], ["Si", 0.0162, 0.6132, 0.9344], ["O", 0.2852, 0.7755, 0.8994], ["O", 0.9895, 0.7483, 0.9447], ["O", 0.7617, 0.6056, 0.5176], ["Si", 0.0041, 0.7833, 0.7976], ["O", 0.8687, 0.7566, 0.8027], ["O", 0.2547, 0.508, 0.5331], ["O", 0.593, 0.9788, 0.5409], ["O", 0.068, 0.6623, 0.787], ["O", 0.0685, 0.6027, 0.6578], ["O", 0.6008, 0.8874, 0.6405], ["O", 0.3211, 0.1038, 0.7403], ["O", 0.6408, 0.0422, 0.6979], ["O", 0.6696, 0.0597, 0.9613], ["O", 0.1483, 0.3165, 0.6877], ["O", 0.1666, 0.9837, 0.9468], ["O", 0.6963, 0.7146, 0.9011], ["Si", 0.8716, 0.1021, 0.5456], ["O", 0.0556, 0.0464, 0.7056], ["O", 0.1362, 0.6602, 0.4725], ["Y", 0.7957, 0.818, 0.8619], ["Si", 0.3606, 0.2163, 0.7631], ["Y", 0.2482, 0.6269, 0.6796], ["Si", 0.6107, 0.7777, 0.6117], ["Si", 0.178, 0.4996, 0.877], ["O", 0.3808, 0.4176, 0.4697], ["O", 0.2486, 0.1839, 0.9363], ["Si", 0.6339, 0.5489, 0.5209], ["O", 0.2575, 0.3124, 0.7581], ["O", 0.4559, 0.1206, 0.5639], ["O", 0.8393, 0.2098, 0.892], ["O", 0.028, 0.932, 0.4857], ["O", 0.4509, 0.0866, 0.9398], ["Y", 0.9184, 0.9126, 0.7007], ["O", 0.2791, 0.7345, 0.5611], ["O", 0.1851, 0.3346, 0.6062], ["O", 0.481, 0.6345, 0.9182], ["O", 0.3877, 0.397, 0.975], ["O", 0.6572, 0.5197, 0.9421], ["Si", 0.751, 0.1211, 0.8717], ["O", 0.0098, 0.073, 0.5487], ["O", 0.416, 0.2453, 0.6224], ["O", 0.2923, 0.5418, 0.9056], ["O", 0.8276, 0.5419, 0.6611], ["O", 0.7886, 0.3237, 0.777], ["Si", 0.1087, 0.031, 0.6606], ["O", 0.6187, 0.3315, 0.5856], ["O", 0.1878, 0.0845, 0.458], ["Si", 0.0723, 0.959, 0.531], ["O", 0.8433, 0.4546, 0.5673], ["Si", 0.0331, 0.5588, 0.7574], ["O", 0.0878, 0.0941, 0.8871], ["Si", 0.6943, 0.0043, 0.7408], ["Si", 0.7066, 0.9018, 0.5388], ["Y", 0.1941, 0.9641, 0.7459], ["O", 0.4882, 0.7993, 0.7649], ["Si", 0.3255, 0.4067, 0.5156], ["O", 0.7567, 0.5388, 0.7963], ["Si", 0.9414, 0.6233, 0.6738], ["O", 0.4184, 0.2544, 0.8884], ["O", 0.9716, 0.3116, 0.6396], ["Y", 0.0071, 0.2488, 0.8606], ["O", 0.6128, 0.7133, 0.9773], ["O", 0.0304, 0.9376, 0.6394], ["Si", 0.3659, 0.5347, 0.8222], ["O", 0.6621, 0.6, 0.7158], ["O", 0.9015, 0.7527, 0.6636], ["O", 0.4763, 0.2931, 0.7608], ["O", 0.4371, 0.4345, 0.844], ["O", 0.0579, 0.8472, 0.5577]]}, "definitions": "The barrier for holes is the channel's valence edge less the insulator's, and that for electrons is the insulator's conduction edge less the channel's. By our own rule, the glass's valence edge passes over one filled level for every 20 anions, which in oxides usually puts it 0.2 to 0.7 eV under the highest, and with nitrogen can put it further. Its conduction edge passes over up to as many empty levels that are spread over fewer than ten atoms.", "run_times": ["r²SCAN and HSE06 on the channel's crystal in our DFT code (8 atoms): 279 s on 16 vCPUs (AMD EPYC).", "melt, quench and vibrations of the glass with PET-MAD, 6 runs (114 atoms): 1,018 to 1,078 s each on 4 vCPUs (Intel Xeon).", "r²SCAN relaxation of the glass in our DFT code, 6 runs (114 atoms): 362 to 572 s each on 16 vCPUs (AMD EPYC, Intel Xeon).", "levels of the glass in our DFT code, once with HSE06 and twice with dielectric-dependent PBE0, 6 runs (114 atoms): 192 to 746 s each on 16 vCPUs (AMD EPYC, Intel Xeon).", "melt and quench of the insulator on the channel with PET-MAD, 10 runs (251 atoms): 561 to 1,678 s each on 16 vCPUs (AMD EPYC, Intel Xeon).", "r²SCAN relaxation of the stack in our DFT code, 10 runs (251 atoms): 242 to 694 s each on 16 vCPUs (AMD EPYC, Intel Xeon)."]}